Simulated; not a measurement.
{"formula": "Sr2GeO4", "space_group": "P2_1/c", "property": "point defect", "of": {"defect": "interstitial H"}, "method": {"name": "r²SCAN supercell at one k-point, searched from several starting structures in PBEsol, corrected for its size, and set against HSE06's band edges, with the energies of the states that are stable or nearly so from a larger supercell of 252 atoms", "program": "VASP 6.6.1, with our DFT code for the band edges and the permittivity, and pydefect 0.10.1 for the correction", "known_error": "Hydrogen's levels were 0.07 eV from measured ones on average in eight semiconductors, though in wide gaps it came out deep where a shallow state is also seen; formation energies were 0.5 eV off for Schottky and Frenkel pairs, nearly all in halides, and a like calculation of neutral oxygen vacancies was 0.8 eV off; those tests had no larger supercell."}, "notes": ["Charges from +1 to −1 were calculated, in a supercell of 112 atoms whose images lie 12.3 Å apart. There, at one mean-value k-point, away from Γ, VASP relaxed 37 defect structures with PBEsol, and then, with r²SCAN, the best at each charge that the defect held. A relaxation stops, often at its first step in the second functional, once it is predicted to gain under 4 meV more in the first or 8 meV in the second, and that gain is counted. One that runs out of steps may have up to 50 meV left. The size correction (after Kumagai and Oba) uses a static permittivity of 11.3 to 13.6 by axis.", "Only its likeliest places were calculated, so a lower one may have been missed. Only the nearest neighbours are listed, so longer bonds may be left out. HSE06 often makes so wide a gap too narrow, by a few tenths of an eV or, in the widest, by over 2 eV, so levels may lie further from one edge or both than is given, and one just inside the true gap may be missed. The edges' error also passes into the formation energies of charged states, and of those with a shallow or localised carrier.", "The remaining notes are on the crystal's structure and ground state.", "The gap in r²SCAN is typically 20 to 30% too narrow, by our tests."], "caution": "Some of these results are doubtful; see the notes after them.", "values": {"host_band_gap_eV": 5.52, "stable_charges": [1, -1], "transition_levels": [{"charges": "+1/-1", "above_valence_band_eV": 3.97, "below_conduction_band_eV": 1.55}], "formation_energy_with_fermi_level_at_valence_band_top_eV": {"+1": -2.23, "-1": 5.71}, "formation_energy_with_fermi_level_in_mid_gap_eV": 0.53, "growth_for_these_energies": {"favours_the_defect": "most", "chemical_potentials_from_elements_at_0_K_eV": {"H": -0.71}, "in_equilibrium_with": ["H₂ gas at 1000 K and 1 bar"]}}, "structure": {"cell": {"a": 5.843, "b": 7.218, "c": 11.095, "beta": 116.92}, "sites": [["Sr", "4e", 0.0193, 0.0028, 0.3002], ["Sr", "4e", 0.2994, 0.6535, 0.571], ["Ge", "4e", 0.347, 0.217, 0.5821], ["O", "4e", 0.1437, 0.1693, 0.1379], ["O", "4e", 0.2653, 0.1709, 0.9253], ["O", "4e", 0.2754, 0.5176, 0.061], ["O", "4e", 0.3268, 0.7472, 0.3081]], "relaxed_in": "r²SCAN", "starting_structure": "a calculated one from the Materials Project"}, "ground_state": {"method": "r²SCAN", "program": "our DFT code", "energy_above_hull_meV_per_atom": 0, "magnetic_order": "none"}, "notes_on_the_results": {"notes": ["Aligned by the mean electrostatic potential, HSE06's valence-band top lies 0.80 eV below r²SCAN's, and its conduction-band bottom 0.21 eV above r²SCAN's, whose gap is 4.51 eV with the supercell's settings. Unless it is said below, a deep level stays put while those edges move, so its depth changes by that edge's shift.", "With r²SCAN, VASP also relaxed the states that are stable or nearly so in a larger supercell, of 252 atoms whose images lie 15.6 Å apart, and corrected them likewise. That changed their energies by 0.00 eV at +1, 0.00 eV at 0, 0.00 eV at 0 with the electron trapped and +0.03 eV at −1. The results include those changes, while the structures, the relaxation that follows a capture and any other state's energy are the first cell's. Counting from the valence-band top, the first cell alone gave (+1/−1) at 3.95 eV.", "The level (+1/−1) takes more than one electron at once (negative U), and there the charge 0 lies 0.38 eV higher with its electron self-trapped (and its self-interaction taken out).", "At a charge of +1, it has 2 O at 1.16 to 1.28 Å. At a charge of −1, it has 1 Ge at 1.65 Å and 2 Sr at 2.21 to 2.36 Å.", "The following capture's numbers are only for information, and aren't settled, since one of its two states is never stable. At a charge of 0 the defect can capture a hole from the valence-band top, which frees 4.35 eV. The atoms then move, by 4.3 amu^½ Å in mass-weighted distance, and give 2.26 eV to phonons, so the emission peaks at 2.09 eV. Of that relaxation, 0.36 eV is the correction for the cell's size, mostly for the ions' polarisation beyond it. The motion and its forces are only those within the cell. By the forces that set off that motion, the phonons' mean energy is 60 meV, and so the Huang–Rhys factor is 38. That makes the band 0.87 eV wide at half its height in the cold, and 0.96 eV at 300 K. The two states' parabolas cross 0.48 eV up, which is the classical barrier to capture without light. Any error in HSE06's gap passes into these energies. This capture is at the level (+1/0), 4.35 eV above the valence-band top and 1.17 eV below the conduction-band bottom. That isn't among the levels above, since the state at a charge of 0 misses being stable by 0.38 eV where it comes nearest. In that state the electron traps itself. 33% of its orbital is on one Ge, with 54% in all on three O nearby. The Ge's 4 bonds to O, of 1.75 to 1.81 Å, lengthen by between 0.08 and 0.16 Å. The Ge moves 0.32 Å relative to those neighbours.", "With the Fermi level at the valence-band top, the formation energy is 2.13 eV at a charge of 0. By these runs that charge is never stable.", "H₂ is taken as no richer than at 1000 K and 1 bar, and all else is at 0 K. Steam and hydrogen's other gaseous compounds are counted only as solids at 0 K, so in a crystal that hydrogen reduces easily the true formation energy is higher. With the Fermi level less than 2.23 eV above the valence-band top its energy is below zero, so it would form until it had pushed the Fermi level back.", "Another form of this crystal is 1 meV per atom lower, so this one may be unstable to a distortion that this supercell can't hold."]}, "run_times": {"this_property": ["Our DFT code, r²SCAN single point (28 atoms, 24 k-points): 16 s on 4 vCPUs (AMD EPYC).", "Our DFT code, HSE06 single point with band energies (28 atoms, 18 k-points, bands at 7 k-points): 3.9 min on 16 vCPUs (AMD EPYC).", "Our DFT code, r²SCAN single point with band energies (28 atoms, 48 k-points, bands at 4 k-points): 10 s on 16 vCPUs (AMD EPYC).", "Our DFT code, r²SCAN DFPT Γ-point phonons, permittivity and Born charges with their ground state (28 atoms, 24 k-points, further k-points of its own for the field's response): 3.1 min on 4 vCPUs (Intel Xeon 6975P-C).", "pydefect, finite-size charge corrections, 44 runs: 2 to 5 s each on 4 vCPUs (AMD EPYC), summing to 1.8 min.", "Its runs, timed or not, include those on the perfect crystal, and any on an element, but not those behind its hull of competing phases."]}}